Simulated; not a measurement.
{"formula": "Li3TiF6", "space_group": "C2/c", "property": "Bader charges", "method": {"name": "r²SCAN+U (U = 1.4 eV on Ti), with Bader's analysis of the density", "program": "our DFT code", "known_error": "In our tests on over 100 crystals, our DFT code's and VASP's mean charges of an element differed by 0.01 e in the median, and by about 0.3 e at most, in perchlorates, where our DFT code's match a calculation with all the electrons."}, "notes": ["Sites are numbered by element in the order of the structure's list, and are given only where an element's atoms differ by 0.05 e or more.", "A Bader charge is not an oxidation state: in a salt it's usually smaller, and in an alloy it also counts how the atoms share the space.", "Our own script averages the atoms' charges, and gives any maximum of the density on a bond between two like atoms of a non-metal or metalloid to those atoms.", "The remaining notes are on the crystal's structure and ground state.", "In our tests on five chlorides and bromides, the gap in r²SCAN with a U was up to 1.5 eV too narrow. We have tested no fluoride, whose gap may be several eV too narrow.", "r²SCAN+U can choose the wrong magnetic order, or give one to a crystal that really has none.", "A U can give moments to a compound with one d electron that really has none, as it does the metal SrVO₃, and VO₂, whose ions really pair."], "caution": "The crystal's structure or ground state is in some doubt; see the notes after the results.", "structure": {"cell": {"a": 14.284, "b": 8.779, "c": 10.047, "beta": 97.86}, "sites": [["Li", "4e", 0, 0.1929, 0.25], ["Li", "8f", 0.0154, 0.3477, 0.5159], ["Li", "8f", 0.1414, 0.1555, 0.7815], ["Li", "8f", 0.1701, 0.3031, 0.0454], ["Li", "8f", 0.203, 0.1432, 0.428], ["Ti", "4a", 0, 0, 0], ["Ti", "8f", 0.1596, 0.4978, 0.2882], ["F", "8f", 0.0748, 0.1694, 0.4289], ["F", "8f", 0.075, 0.0005, 0.1729], ["F", "8f", 0.0772, 0.1713, 0.9385], ["F", "8f", 0.0801, 0.4897, 0.9366], ["F", "8f", 0.0857, 0.3346, 0.181], ["F", "8f", 0.0959, 0.3403, 0.6846], ["F", "8f", 0.2316, 0.3299, 0.8839], ["F", "8f", 0.2393, 0.3446, 0.3901], ["F", "8f", 0.2497, 0.0249, 0.8501]], "relaxed_in": "r²SCAN+U (U = 1.4 eV on Ti)", "starting_structure": "a calculated one from the Materials Project"}, "values": {"mean_charges_e": {"Li": 0.92, "Ti": 2.21, "F": -0.83}, "charges_of_unlike_sites_e": {"F1": -0.84, "F2": -0.79, "F3": -0.84, "F4": -0.83, "F5": -0.83, "F6": -0.79, "F7": -0.84, "F8": -0.82, "F9": -0.85}, "mean_basin_volumes_Å3": {"Li": 3.0, "Ti": 8.0, "F": 14.5}}, "ground_state": {"method": "r²SCAN+U", "program": "our DFT code", "energy_above_hull_meV_per_atom": 2, "magnetic_order": "ferromagnetic", "kind_of_order_is_decided_in_this_method": false}, "notes_on_the_results": {"notes": ["The remaining notes are on the crystal's structure and ground state.", "The magnetic order is undecided, since the lowest states are too close to rank with confidence."]}, "run_times": {"this_property": ["Our DFT code, r²SCAN+U single point with Bader charges (60 atoms, 72 k-points, spin-polarised): 1.9 min on 16 vCPUs (AMD EPYC)."]}}